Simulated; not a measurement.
{"formula": "C14H13N5OZn", "space_group": "P-1", "property": "pair of antisites", "of": {"defect": "N and O on each other's sites", "charge": 0}, "method": {"name": "r²SCAN+rVV10 supercell, relaxed in a fixed cell", "program": "dft", "known_error": "It wasn't checked against measurement; in our tests larger cells changed it by up to 0.52 eV, and may change it by more where the two atoms aren't neighbours or leave their sites."}, "notes": ["Two nearby atoms of unlike elements, from among N and O, were exchanged in a supercell of 136 atoms that repeats every 11.1 Å, and all atoms were relaxed in the fixed cell.", "Only the neutral defect was calculated, though in a crystal with a gap a charged one may cost less.", "An element's sites are numbered in the order in which the structure lists them.", "The remaining notes are on the crystal's structure and ground state.", "r²SCAN makes azides too stable beside N₂. So an azide can seem stable though the real one would release energy by giving off N₂.", "The gap in r²SCAN+rVV10 is typically 20 to 30% too narrow, by our tests."], "values": {"energy_to_exchange_two_nearby_atoms_eV": 2.4}, "structure": {"cell": {"a": 6.044, "b": 10.413, "c": 11.253, "alpha": 67.3, "beta": 87.41, "gamma": 79.67}, "sites": [["Zn", "2i", 0.2431, 0.0493, 0.0248], ["C", "2i", 0.0164, 0.9541, 0.7317], ["C", "2i", 0.0538, 0.3045, 0.2496], ["C", "2i", 0.0652, 0.773, 0.6476], ["C", "2i", 0.1022, 0.9043, 0.6385], ["C", "2i", 0.1331, 0.2477, 0.1589], ["C", "2i", 0.2738, 0.3252, 0.049], ["C", "2i", 0.3038, 0.3358, 0.8368], ["C", "2i", 0.307, 0.3853, 0.6077], ["C", "2i", 0.3401, 0.2843, 0.7344], ["C", "2i", 0.3462, 0.3489, 0.502], ["C", "2i", 0.4171, 0.1389, 0.7567], ["C", "2i", 0.4281, 0.2072, 0.5234], ["C", "2i", 0.4662, 0.1054, 0.6471], ["C", "2i", 0.4946, 0.679, 0.8977], ["O", "2i", 0.4421, 0.0379, 0.8726], ["N", "2i", 0.0946, 0.8701, 0.0876], ["N", "2i", 0.0986, 0.1207, 0.1692], ["N", "2i", 0.1592, 0.7454, 0.1348], ["N", "2i", 0.2109, 0.6239, 0.1796], ["N", "2i", 0.3012, 0.2578, 0.9569], ["H", "2i", 0.0388, 0.056, 0.7293], ["H", "2i", 0.0884, 0.407, 0.2389], ["H", "2i", 0.1278, 0.7325, 0.5746], ["H", "2i", 0.1941, 0.9682, 0.56], ["H", "2i", 0.1894, 0.4361, 0.0034], ["H", "2i", 0.2489, 0.4951, 0.5938], ["H", "2i", 0.2793, 0.4511, 0.8064], ["H", "2i", 0.3171, 0.4289, 0.4053], ["H", "2i", 0.3934, 0.6215, 0.9763], ["H", "2i", 0.4094, 0.7886, 0.8537], ["H", "2i", 0.4611, 0.1766, 0.4415], ["H", "2i", 0.4712, 1.0046, 0.3367], ["H", "2i", 0.4869, 0.3692, 0.1737]], "relaxed_in": "r²SCAN+rVV10", "starting_structure": "a measured one from the Crystallography Open Database"}, "ground_state": {"method": "r²SCAN+rVV10", "program": "dft", "energy_above_hull_meV_per_atom": 234, "magnetic_order": "none"}, "notes_on_the_results": {"notes": ["The cheapest pair is N5–O (2.79 Å), whose exchange takes 2.40 eV.", "The mean distance to the atoms that were nearest to each site goes from 1.28 to 1.32 Å with O on N5's site (1 C) and from 1.32 to 1.30 Å with N on O's site (1 C). The distances that shorten by 0.4 Å or more, to under 3.6 Å, are 1 C–H from 3.69 to 3.03 Å, 1 C–H from 3.87 to 3.29 Å, 2 C–H from 3.90 to 3.47 Å, 1 H–H from 3.37 to 2.71 Å, 1 H–H from 3.72 to 3.20 Å, 1 H–H from 3.91 to 3.39 Å and 1 more, which may include new bonds. One H atom moves by 0.7 Å.", "The crystal's gap in r²SCAN+rVV10 is 2.60 eV, and the swap leaves 2.0 electrons in it, about 0.4 eV above the valence band, and 2.0 empty states in it, about 2.3 eV above the valence band. Further filled levels lie up to about 0.2 eV above the valence band.", "A learned potential (PET-OMat) gave DFT its first guesses, and found no other low minimum by pushing the atoms around this pair, leaving aside any in which it goes back. Also relaxed: N4–O (4.25 Å), 0.22 eV higher; N1–O (3.22 Å), 0.26 eV higher; N4–O (4.77 Å), 0.29 eV higher; N4–O (4.69 Å), 0.33 eV higher; N1–O (3.30 Å), 0.35 eV higher; N1–O (3.28 Å), 0.42 eV higher; N5–O (3.09 Å), 0.60 eV higher; N2–O (3.08 Å), 1.42 eV higher. Further pairs were relaxed only with that potential, which puts N3–O (3.56 Å), N3–O (3.91 Å) and N3–O (3.92 Å) higher, though it can misrank them. The relaxation kept any symmetry that the pair has, which may be all that stops its atoms from going back.", "The remaining notes are on the crystal's structure and ground state.", "Its volume ends 5% smaller than in the measured structure from which it began. The calculation leaves out thermal and zero-point expansion."]}, "run_times": {"this_property": ["The learned potential PET-OMat, relaxations of a supercell with an antisite pair (136 atoms, 12 defect positions): 9.9 min on 16 vCPUs (Intel Xeon).", "r²SCAN+rVV10 relaxation in a fixed cell, 12 runs (136 atoms, 8 k-points): from 46 s (11 steps) to 3.4 min (spin-polarised, 15 steps) on 16 vCPUs, summing to 16 min.", "r²SCAN+rVV10 single point, 23 runs: from 15 s (68 atoms, 36 k-points) to 70 s (136 atoms, 8 k-points, spin-polarised) on 16 vCPUs, summing to 16 min.", "Together these used 11 vCPU-hours.", "Its runs, timed or not, include those on the perfect crystal."]}}